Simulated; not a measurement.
{"formula": "FeGa2S4", "space_group": "I-42m", "property": "magnetic ordering temperature, exchange couplings and magnons", "method": {"name": "r²SCAN fit to collinear orders' energies, with a classical Monte Carlo", "program": "The DFT code and UppASD 6.0.2", "known_error": "On insulators in our tests, it came within a quarter of the measured ordering temperature for 8 of 17, and was mostly too high."}, "notes": ["These values belong to the calculated collinear order, which may well not be the real one, and another order would have others.", "The couplings are from the energies of collinear orders, with the relaxed crystal held. 12 runs were made, in cells of up to 28 atoms. The k-meshes have 32 to 64 points.", "The model leaves out anisotropy, which can hold a collinear order against a small gain.", "The Curie–Weiss temperature is much rougher than an ordering temperature, and can have the wrong sign where couplings compete.", "A coupling's neighbours are the number of such pairs that an atom of its first site has, on average.", "With the same couplings, quantum spins S would have mean-field and Curie–Weiss temperatures (S + 1)/S times as large as these classical ones.", "For Cr, Mn, Fe and Ni, r²SCAN's couplings are about 1.2 to 2.2 times too strong (judging by Alaei et al., arXiv:2504.15764). Classical spins order too low, which partly hides that in the temperature.", "The remaining notes are on the crystal's structure and ground state.", "r²SCAN can choose the wrong magnetic order, or give one to a crystal that really has none."], "caution": "Some of these results are doubtful; see the notes after them.", "structure": {"cell": {"a": 5.178, "c": 10.967}, "sites": [["Fe", "2a", 0, 0, 0], ["Ga", "4d", 0, 0.5, 0.25], ["S", "8i", 0.2437, 0.2437, 0.3759]], "relaxed_in": "r²SCAN", "starting_structure": "a calculated one from the Alexandria database"}, "values": {"neel_temperature_K": null, "mean_field_temperature_K": null, "curie_weiss_temperature_K": -90, "model_keeps_the_order": false, "magnon_bandwidth_meV": null, "mean_spins_with_what_they_induce_μB": {"Fe": 4.0}, "chief_couplings": [{"pair": "Fe–Fe", "distance_Å": 5.18, "neighbours": 4, "spins": "half opposed", "J_meV": -0.93}, {"pair": "Fe–Fe", "distance_Å": 6.59, "neighbours": 8, "spins": "half opposed", "J_meV": -1.36}, {"pair": "Fe–Fe", "distance_Å": 7.32, "neighbours": 4, "spins": "opposed", "J_meV": -2.15}]}, "measured": ["Measured on Ga2FeS4 (P-3m1): Curie-Weiss temperature -160 K (from the magnetic susceptibility)."], "ground_state": {"method": "r²SCAN", "program": "dft", "energy_above_hull_meV_per_atom": 0, "magnetic_order": "antiferromagnetic"}, "notes_on_the_results": {"notes": ["They are fitted to E = −Σ J e·e over pairs of unit vectors, so a positive J favours parallel spins. There are 3 couplings, out to 7.3 Å, which take in those of longer bonds. The fit misses the energies by 0.11 meV per spin, where those energies span 16 meV per spin.", "All of one atom's couplings add up to: Fe +8.58 meV. In such a sum each counts as positive where it favours this order. In the model, parallel spins lie 16 meV per spin above this order, with the structure held.", "Cooled in UppASD, the model ends in a spiral or canted state, 0.70 meV per spin below this order. That gain is 14.1% of the cooled state's energy. In that state the Fe–Fe pairs at 6.59 Å that are parallel in this order have a mean cosine of −0.31, and the Fe–Fe pairs at 6.59 Å that are opposed in this order have a mean cosine of −0.23.", "In a classical Monte Carlo (UppASD) the cooled state orders at 22 K, against 38 K in mean field. Since that state isn't the collinear order that was calculated, neither of its temperatures is given as a value.", "The remaining notes are on the crystal's structure and ground state.", "Without a U, the gap in r²SCAN of a compound with moments on an open d shell can be several times too narrow."]}, "run_times": {"this_property": ["r²SCAN single point, 6 runs (14 atoms, spin-polarised): from 13 s (64 k-points) to 27 s (60 k-points) on 4 vCPUs (AMD EPYC), summing to 2.1 min.", "r²SCAN single point, 6 runs (28 atoms, spin-polarised): from 14 s (32 k-points) to 30 s (45 k-points) on 16 vCPUs (AMD EPYC), summing to 2.1 min.", "UppASD, classical Heisenberg Monte Carlo temperature scan with the model's ground state (2 spins and 16 couplings per cell, supercells of some thousands of spins): 19 s on 16 vCPUs (Intel Xeon).", "Together these used 48 vCPU-minutes."]}}